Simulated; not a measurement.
{"formula": "Nb3MnB7", "space_group": "Cmcm", "property": "relaxed structure and formation energy", "method": {"name": "r²SCAN", "program": "dft", "known_error": "On magnetic metals in our tests, it missed measured formation enthalpies by 0.08 eV per atom and volumes by 2% on average. Its competing phases and elements may have used any of our builds. Put on one zero, their energies agreed within 0.13 meV per atom in nine of ten, but about one magnetic run in fifty ended in another state."}, "notes": ["A learned potential took the relaxation's first steps, and DFT finished it. No distortion of lower symmetry was looked for, except any that an order of spins or orbitals brings, so the crystal may be unstable against one.", "The hull is built from a list of measured and predicted phases of these elements, in the same method. Most of those were relaxed by a learned potential and then loosely by DFT, which in a few left the potential's cell as it was.", "In our tests the cohesive energies of 22 transition metals missed by 0.4 eV per atom on average, and a compound carries its elements' errors in proportion.", "The states at the Fermi level are averaged over about 0.1 eV.", "A label such as Nb1 counts that element's sites, in the structure's order.", "The formation energy is relative to bcc Nb, antiferromagnetic δ-Mn (lower in r²SCAN than its usual form) and α-rhombohedral B.", "Our list of phases has no other structure of this formula, so none was compared.", "r²SCAN can give a metal moments that are too large, or that the real one lacks, and can choose the wrong order."], "structure": {"cell": {"a": 3.157, "b": 14.38, "c": 8.851}, "sites": [["Nb", "4c", 0, 0.2483, 0.25], ["Nb", "8f", 0, 0.1071, 0.5535], ["Mn", "4c", 0, 0.0477, 0.25], ["B", "4c", 0, 0.4337, 0.25], ["B", "8f", 0, 0.2724, 0.5332], ["B", "8f", 0, 0.3671, 0.651], ["B", "8f", 0, 0.4851, 0.5931]], "relaxed_in": "r²SCAN", "before_relaxation": {"source": "a calculated one from the Alexandria database", "space_group": "Cmcm", "cell": {"a": 3.207, "b": 14.366, "c": 8.818}, "sites": [["Nb", "4c", 0, 0.2478, 0.25], ["Nb", "8f", 0, 0.1064, 0.5536], ["Mn", "4c", 0, 0.0489, 0.25], ["B", "4c", 0, 0.4349, 0.25], ["B", "8f", 0, 0.273, 0.5325], ["B", "8f", 0, 0.3684, 0.6517], ["B", "8f", 0, 0.4852, 0.5949]]}}, "values": {"formation_energy_eV_per_atom": -0.679, "energy_above_hull_meV_per_atom": 28, "cohesive_energy_eV_per_atom": 6.67, "band_gap_eV": 0.0, "states_at_fermi_level_per_eV_per_atom": 0.27, "unenhanced_sommerfeld_coefficient_mJ_per_K2_per_mol_of_atoms": 0.64, "density_g_per_cm3": 6.77, "volume_Å3_per_atom": 9.13, "magnetic_order": "antiferromagnetic", "kind_of_order_is_decided_in_this_method": true, "net_moment_μB_per_formula_unit": 0.0, "dimensions_of_bonding": 3, "is_polar": false, "nearest_neighbours_Å": {"B–B": 1.7, "Mn–B": 2.16, "Nb–B": 2.38}, "neighbours": {"Nb1": "11 B at 2.45 to 2.66 Å, 1 Mn at 2.88 Å and 8 Nb (4 at 3.14, 2 at 3.16 and 2 at 3.37 Å)", "Nb2": "11 B at 2.38 to 2.47 Å, 2 Mn at 2.82 and 2.83 Å and 7 Nb at 3.14 to 3.48 Å", "Mn": "10 B (4 at 2.16, 4 at 2.18 and 2 at 2.28 Å) and 5 Nb (2 at 2.82, 2 at 2.83 and 1 at 2.88 Å)", "B1": "2 B at 1.82 Å (100° apart), 2 Mn at 2.28 Å and 5 Nb (4 at 2.42 and 1 at 2.66 Å)", "B2": "3 B (1 at 1.71 and 2 at 1.80 Å) and 6 Nb at 2.38 to 2.53 Å", "B3 and B4": "3 B at 1.70 to 1.82 Å, 2 Mn at 2.16 to 2.18 Å and 4 Nb at 2.39 to 2.45 Å"}, "shortest_distances_of_other_pairs_Å": {"Mn–Mn": 3.16}, "lowest_mixture_of_other_formulas": [{"formula": "Nb5B12", "space_group": "R-3m", "share_of_atoms": 0.429, "formation_energy_eV_per_atom": -0.719, "structure_is_from": "our own calculations"}, {"formula": "NbMn2B4", "space_group": "Immm", "share_of_atoms": 0.318, "formation_energy_eV_per_atom": -0.605, "structure_is_by_analogy": true}, {"formula": "Nb2B3", "space_group": "Cmcm", "share_of_atoms": 0.253, "formation_energy_eV_per_atom": -0.819, "structure_is_from": "the Materials Project"}], "energy_above_that_mixture_meV_per_atom": 28}, "notes_on_the_results": {"notes": ["The relaxed crystal is itself among the listed phases, one from Alexandria."]}, "run_times": {"relaxation_and_ground_state": ["The learned potential PET-OMat, first guess at the structure, which DFT may not use (22 atoms): 12 s on 4 vCPUs (AMD EPYC).", "r²SCAN single point (22 atoms, 81 k-points, spin-polarised): 28 s on 4 vCPUs (AMD EPYC).", "r²SCAN single point, 24 runs: from 7 s (22 atoms, 270 k-points, light settings) to 5.0 min (88 atoms, 72 k-points, spin-polarised, light settings) on 16 vCPUs (AMD EPYC), summing to 20 min.", "r²SCAN relaxation, 8 runs (spin-polarised): from 31 s to 41 s (both of those: 44 atoms, 96 k-points, 3 steps) on 16 vCPUs (AMD EPYC), summing to 4.6 min.", "r²SCAN single point with band energies (44 atoms, 240 k-points, bands at 142 k-points, spin-polarised): 95 s on 16 vCPUs (AMD EPYC).", "Together these used 7.1 vCPU-hours."]}}